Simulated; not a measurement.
{"formula": "SrMnF4", "space_group": "I4_1/a", "property": "refractive index and optical absorption", "method": {"name": "r²SCAN+U by independent particles, moved to HSE06's gap, without excitons, local fields, phonons or spin–orbit coupling", "program": "dft", "known_error": "We have no test on magnets, and in our tests on 54 other crystals with direct gaps over 1.2 eV, it missed the refractive index measured below the gap by 3% on average."}, "notes": ["In a magnet one shift for all transitions is crude, and those within an ion's own shell, which colour many such crystals, are missing.", "The onsets share the error of HSE06's gap. We have no test on such salts of divalent manganese, and in our tests on ten ionic halides without moments, to which it gave 4 to 6 eV, HSE06 was 1.1 to 2.6 eV narrower than the measured band gap.", "The remaining notes are on the crystal's structure and ground state.", "In our tests on five chlorides and bromides, the gap in r²SCAN with a U was up to 1.5 eV too narrow. We have tested no fluoride, whose gap may be several eV too narrow.", "r²SCAN+U can choose the wrong magnetic order, or give one to a crystal that really has none."], "values": {"refractive_index_at_long_wavelengths": 1.48, "electronic_permittivity": 2.19, "refractive_index_at_589_nm": 1.49, "birefringence_at_long_wavelengths": 0.003, "birefringence_at_589_nm": 0.003, "abbe_number": 86, "onset_of_direct_absorption_at_1_per_μm_eV": 7.08, "onset_above_band_gap_eV": 1.26, "onset_of_direct_absorption_at_10_per_μm_eV": 8.67, "direct_absorption_at_589_nm_per_μm": 0, "efficiency_of_an_ideal_solar_cell_0.5_μm_thick_by_direct_absorption_percent": 0.0}, "structure": {"origin_choice": 2, "cell": {"a": 5.546, "c": 11.447}, "sites": [["Sr", "4a", 0, 0.25, 0.125], ["Mn", "4b", 0, 0.25, 0.625], ["F", "16f", 0.1912, 0.004, 0.7203]], "relaxed_in": "r²SCAN+U (U = 1.7 eV on Mn)", "starting_structure": "a calculated one from the Alexandria database"}, "ground_state": {"method": "r²SCAN+U", "program": "dft", "energy_above_hull_meV_per_atom": 30, "magnetic_order": "antiferromagnetic"}, "notes_on_the_results": {"notes": ["Every transition is moved up by 1.13 eV, which makes the least direct gap 5.85 eV, as in HSE06. The band gap in HSE06 is 5.81 eV, and without phonons nothing is absorbed between the two.", "The transition across r²SCAN+U's least direct gap, at Γ, is weak: its Kane energy 2|p|²/m is 0.07 eV, as a mean over polarisations (0.00 across c and 0.21 along c). The first transition at that point whose mean Kane energy is 1 eV or more lies 2.37 eV higher.", "Direct absorption that is under 1 per μm, but can still matter in a thick piece, begins at the least direct gap of 5.85 eV.", "Some polarisation reaches 1 per μm at 7.01 eV, and at 7.18 eV all of them do, a spread of 0.17 eV. By axis, it is first reached at 7.01 eV across c and 7.18 eV along c.", "Up to 13 eV, the mean ε₂, smoothed, has peaks of 1.8 at 10.7 eV and 1.9 at 11.5 eV."]}, "run_times": {"this_property": ["HSE06 single point with band energies (12 atoms, 32 k-points, bands at 2 k-points, spin-polarised): 32 s on 16 vCPUs (AMD EPYC).", "r²SCAN+U single point with independent-particle optics, 2 runs (12 atoms, 245 k-points, spin-polarised): 27 s (1 k-point for the optics, 44 empty bands) and 2.6 min (58 empty bands) on 16 vCPUs (AMD EPYC).", "Together these used 58 vCPU-minutes."]}}